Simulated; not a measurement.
{"formula": "Mo3Al", "space_group": "Pm-3n", "property": "relaxed structure and ground state", "method": {"name": "revPBE+D3", "program": "dft", "in_general": "The crystal is relaxed with density functional theory in a plane-wave PAW code, using revPBE+D3, with spin. That is revPBE, a GGA functional, with the D3(BJ) correction for dispersion forces. DFT starts from a learned potential's guess (PET-MAD or PET-OMat) where that lies near the starting structure, and from the starting structure too where the guess goes far. A few collinear magnetic orders are tried wherever a moment survives, and the relaxation keeps the starting symmetry unless such an order lowers it. All this is at 0 K, for perfectly ordered crystals, without zero-point energy, spin–orbit coupling or a Hubbard U."}, "structure": {"cell": {"a": 4.888}, "sites": [["Mo", "6c", 0.25, 0, 0.5], ["Al", "2a", 0, 0, 0]], "relaxed_in": "revPBE+D3", "starting_structure": "a calculated one from the Materials Project", "before_relaxation": {"space_group": "Pm-3n", "cell": {"a": 4.951}, "sites": [["Mo", "6c", 0.25, 0, 0.5], ["Al", "2a", 0, 0, 0]]}}, "values": {"volume_Å3_per_atom": 14.6, "density_g_per_cm3": 8.95, "formation_energy_eV_per_atom": -0.259, "band_gap_eV": 0.0, "magnetic_order": "none"}, "notes_on_the_results": {"notes": ["Relaxed Mo₃Al: space group Pm-3n, 8 atoms in the primitive cell, 14.60 Å³ per atom, 8.95 g/cm³", "Neighbours: Mo has 10 Mo (2 at 2.44 and 8 at 2.99 Å) and 4 Al at 2.73 Å. Al has 12 Mo at 2.73 Å [icosahedron].", "Formation energy: −0.259 eV per atom, from bcc Mo (space group Im-3m) and fcc Al (space group Fm-3m).", "Magnetism: no moments. No lower state came from starting with parallel spins.", "Band gap (revPBE+D3): none, so it is a metal. The density of states at the Fermi level, averaged over about 0.1 eV, is 0.40 per eV per atom."]}, "run_times": {"this_calculation": ["revPBE+D3 single point, 5 runs (8 atoms): from 5 s (7×7×7 k-mesh, light settings) to 9 s (7×7×7 k-mesh, spin-polarised, light settings) on 4 vCPUs (Intel Xeon), summing to 41 s.", "revPBE+D3 relaxation (8 atoms, 500 k-points, 5 steps): 11 s on 4 vCPUs (Intel Xeon).", "revPBE+D3 single point with band energies (8 atoms, 500 k-points, bands at 85 k-points): 15 s on 4 vCPUs (Intel Xeon).", "s-dftd3, D3 dispersion energies at several volumes (8 atoms): 2 s on 4 vCPUs (AMD EPYC).", "Together these used 4.6 vCPU-minutes."]}}